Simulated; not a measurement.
{"formula": "KAgSeF6", "space_group": "P312", "property": "refractive index and optical absorption", "method": {"name": "r²SCAN by independent particles, moved to HSE06's gap, without excitons, local fields, phonons or spin–orbit coupling", "program": "dft", "known_error": "In our tests on 54 crystals with direct gaps over 1.2 eV, it missed the refractive index measured below the gap by 3% on average, while Abbe numbers were about a quarter too high, and absorption near the edge was often only half the measured."}, "notes": ["The onsets rest on HSE06's gap, which is too narrow in such halides, and leave out excitons, which lower a real edge and so take back part of that error. In our tests on five, that gap lay from 1.5 eV under the measured edge of absorption to 0.3 above it.", "The remaining notes are on the crystal's structure and ground state.", "r²SCAN puts Cu's and Ag's filled d levels too high, so such a compound's gap is typically 1 to 2 eV too narrow, and can close."], "caution": "Some of these results are doubtful; see the notes after them.", "structure": {"cell": {"a": 5.989, "c": 5.153}, "sites": [["K", "1a", 0, 0, 0], ["Ag", "1d", "1/3", "2/3", 0.5], ["Se", "1f", "2/3", "1/3", 0.5], ["F", "6l", 0.399, 0.0602, 0.7104]], "relaxed_in": "r²SCAN", "starting_structure": "a calculated one from the Alexandria database"}, "values": {"refractive_index_at_long_wavelengths": 1.59, "electronic_permittivity": 2.52, "refractive_index_at_589_nm": 1.61, "refractive_index_at_589_nm_by_polarisation": {"across c": 1.63, "along c": 1.58}, "birefringence_at_long_wavelengths": 0.046, "birefringence_at_589_nm": 0.051, "abbe_number": 34, "onset_of_direct_absorption_at_1_per_μm_eV": 5.55, "onset_above_band_gap_eV": 0.14, "onset_of_direct_absorption_at_10_per_μm_eV": 5.71, "direct_absorption_at_589_nm_per_μm": 0, "efficiency_of_an_ideal_solar_cell_0.5_μm_thick_by_direct_absorption_percent": 0.0}, "ground_state": {"method": "r²SCAN", "program": "dft", "energy_above_hull_meV_per_atom": 101, "magnetic_order": "none"}, "notes_on_the_results": {"notes": ["Every transition is moved up by 1.43 eV, which makes the least direct gap 5.54 eV, as in HSE06. The band gap in HSE06 is 5.41 eV, and without phonons nothing is absorbed between the two.", "The transition across r²SCAN's least direct gap, at A, is weak: its Kane energy 2|p|²/m is 0.64 eV, as a mean over polarisations (0.95 across c and 0.00 along c). That is summed over the 2 transitions within about 0.03 eV of the lowest. The first transition at that point whose mean Kane energy is 1 eV or more lies 1.31 eV higher.", "Some polarisation reaches 1 per μm at 5.54 eV, and at 5.70 eV all of them do, a spread of 0.16 eV. By axis, it is first reached at 5.54 eV across c and 5.70 eV along c.", "Up to 13 eV, the mean ε₂, smoothed by 0.1 eV, has 5 peaks, of which the lowest in energy and the most prominent are 4.0 at 6.7 eV, 1.8 at 9.3 eV, 5.3 at 10.2 eV and 5.2 at 10.5 eV.", "Spin–orbit coupling, which is left out, narrows the least direct gap by 0.16 eV, and may move the onsets by as much."]}, "run_times": {"this_property": ["HSE06 single point with band energies (9 atoms, 4×4×4 k-mesh, bands at 3 k-points): 43 s on 16 vCPUs (Intel Xeon).", "r²SCAN single point with independent-particle optics (9 atoms, 150 k-points, 76 bands, k·p interpolation between the k-points): 65 s on 4 vCPUs (Intel Xeon).", "r²SCAN single point with independent-particle optics (9 atoms, 150 k-points, 1 k-point for the optics, 18 empty bands): 31 s on 4 vCPUs (Intel Xeon).", "Together these used 18 vCPU-minutes."]}}